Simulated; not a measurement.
{"formula": "Na8CmSi6O18", "space_group": "R-3m", "property": "orbital make-up of the electronic states", "method": {"name": "r²SCAN, with Löwdin's projections of the states", "program": "our DFT code", "known_error": "In our tests on 61 crystals, our DFT code and VASP agreed within 0.05 eV on a centre and 1 point on a share nine times in ten, but another choice of orbitals often changes a share by 10 to 60% of itself, and typically moves a centre by 0.1 eV, or by 0.3 for an early metal's d and 0.7 for a metal's p."}, "notes": ["Our DFT code projects the states on free atoms' orbitals, made orthogonal by Löwdin's method, and our own script averages over energy, so counts and shares are approximate.", "A shell's centre is the mean energy of the middle 80% of its filled states, over all its element's atoms, and its marks are the means around their 10% and 90% points. Its count includes its share of the bonds, so a formally empty shell has one too.", "What a shell has below the lowest energy that is counted, as in the 2s bands of N, O and F, is left out, so its count can be short.", "Energies are from the valence-band top, and states are counted down to −12 eV. A shell may have gaps between its marks, so its centre is a mean and needn't be a level. Weight in a distant band can pull a mark far out, and the centre too.", "In reality the 5f states of Cm are much changed by spin–orbit coupling and by correlation, which are left out, so their figures are only a rough guide.", "The shares of the highest filled and the lowest empty state are means over any states that are degenerate with them. Those within 0.3 eV can differ, since a flatter band nearby can outweigh that state.", "The rest of the states lies in shells that aren't named, such as most elements' outer s, or in no orbital, as between the atoms. Most metals' empty p shells aren't projected on, so their neighbours' counts and shares take in part of that weight.", "The d shell of Cm is wide enough to take in part of the neighbours' states, so its weight in the filled states can be too high.", "The remaining notes are on the crystal's structure and ground state.", "Nearly all the compounds of Cm from which the hull is built are copies of like elements' compounds, so a missing competing phase is likelier than usual.", "A partly filled 5f shell has several states in r²SCAN, and a calculation can end in one that is up to 0.1 eV per atom above the lowest, with another gap and another ranking of the magnetic orders.", "The ground state's moments on curium are the spins alone, without the orbital moments that spin–orbit coupling brings. The real moments on curium, and their order, may be quite different, or they may vanish.", "r²SCAN puts the filled 5f levels of curium too high and the empty ones too low, so the real gap may be much wider than r²SCAN's, as it was by 1.5 to 2 eV in our tests of three dioxides.", "The ground state's two gaps alone don't show whether spin–orbit coupling has inverted the bands.", "r²SCAN can choose the wrong magnetic order, or give one to a crystal that really has none."], "caution": "The crystal's structure or ground state is in some doubt; see the notes after the results.", "structure": {"cell": {"a": 10.498, "c": 13.254}, "sites": [["Na", "6c", 0, 0, 0.2494], ["Na", "9d", 0.5, 0, 0.5], ["Na", "9e", 0.5, 0, 0], ["Cm", "3a", 0, 0, 0], ["Si", "18h", 0.149, 0.851, 0.5674], ["O", "18g", 0.2505, 0, 0.5], ["O", "18h", 0.0954, 0.9046, 0.1048], ["O", "18h", 0.1127, 0.8873, 0.6759]], "relaxed_in": "r²SCAN", "starting_structure": "a guess, made by putting other elements into another crystal's structure, with its cell estimated from like compounds, by learned potentials and a fit to DFT's volumes"}, "values": {"filled_shells": {"Cm 6d": {"electrons_per_atom": 1.4, "centre_eV": -3.47, "lower_mark_eV": -5.1, "upper_mark_eV": -1.9}, "Cm 5f": {"electrons_per_atom": 6.8, "centre_eV": -1.57, "lower_mark_eV": -3.1, "upper_mark_eV": -0.3}, "Si 3p": {"electrons_per_atom": 0.9, "centre_eV": -4.51, "lower_mark_eV": -7.7, "upper_mark_eV": -1.7}, "O 2p": {"electrons_per_atom": 5.2, "centre_eV": -2.66, "lower_mark_eV": -6.0, "upper_mark_eV": -0.8}}, "shares_within_0.3_eV_of_the_valence_band_top_percent": {"O 2p": 52, "Cm 5f": 44, "Si 3p": 1, "the rest": 4}, "shares_within_0.3_eV_of_the_conduction_band_bottom_percent": {"Cm 5f": 51, "O 2p": 45, "Si 3p": 1, "the rest": 3}, "shares_of_the_highest_filled_state_percent": {"O 2p": 56, "Cm 5f": 40, "Si 3p": 1, "the rest": 3}, "shares_of_the_lowest_empty_state_percent": {"Cm 5f": 58, "O 2p": 36, "Si 3p": 2, "the rest": 4}, "other_spins_edge_below_the_valence_band_top_eV": 0.52, "other_spins_edge_above_the_conduction_band_bottom_eV": 3.08, "top_and_bottom_have_opposite_spins": false}, "ground_state": {"method": "r²SCAN", "program": "our DFT code", "energy_above_hull_meV_per_atom": 27, "magnetic_order": "ferromagnetic", "kind_of_order_is_decided_in_this_method": false}, "notes_on_the_results": {"notes": ["The remaining notes are on the crystal's structure and ground state.", "The magnetic order is undecided, since the lowest states are too close to rank with confidence. The spins lie 7.5 Å or more apart and hardly couple, so they would be paramagnetic at all but the lowest temperatures.", "The gap depends on the order: in r²SCAN and on the same k-points, another state, with opposed spins and no net moment, has a gap that is 0.09 eV wider."]}, "run_times": {"this_property": ["Our DFT code, r²SCAN single point with density of states (33 atoms, 4×4×4 k-mesh, 8×8×8 k-mesh for the density of states, spin-polarised): 2.1 min on 16 vCPUs (Intel Xeon)."]}}